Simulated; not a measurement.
{"formula": "Ba4AgO", "space_group": "Cmcm", "property": "magnetic ground state among collinear orders", "method": {"name": "r²SCAN", "program": "dft", "known_error": "On metals with no moment on V to Ni or in an f shell in our tests, it told rightly whether a magnet has a net moment or is an antiferromagnet in 4 of 7, gave moments to 7 of 18 that have no magnetic order, and made weak magnets' moments several times too large. Its competing phases and elements may have used one too. Put on one zero, their energies agreed within 0.13 meV per atom in nine of ten, but about one magnetic run in fifty ended in another state."}, "notes": ["r²SCAN can give a metal moments that are too large, or that the real one lacks, and can choose the wrong order."], "caution": "Some of these results are doubtful; see the notes after them.", "values": {"magnetic_order": "ferromagnetic", "kind_of_order_is_decided_in_this_method": false, "net_moment_μB_per_formula_unit": 0.49, "magnetisation_T": 0.021, "spin_polarisation_at_fermi_level_percent": -2, "list_of_orders": [{"order": "parallel spins", "energy_meV_per_magnetic_atom": 0}, {"order": "no moments", "energy_meV_per_magnetic_atom": 27}]}, "structure": {"cell": {"a": 10.648, "b": 9.407, "c": 10.772}, "sites": [["Ba", "8f", 0, 0.216, 0.0517], ["Ba", "8g", 0.1889, 0.5161, 0.25], ["Ag", "4c", 0, 0.8943, 0.25], ["O", "4c", 0, 0.3587, 0.25]], "relaxed_in": "r²SCAN", "starting_structure": "a calculated one from the Alexandria database"}, "ground_state": {"method": "r²SCAN", "program": "dft", "energy_above_hull_meV_per_atom": 32}, "notes_on_the_results": {"notes": ["By their coarse meshes of k-points, the list's energies can be several meV off.", "The polarisation is averaged over about 0.1 eV, and is negative since it favours the minority spin.", "The magnetic order is undecided, since a rougher run with opposed spins, which are slight within the atomic spheres, ended near or below parallel spins and wasn't followed up. The values are for the lowest of the other states. The moment lies between the atoms.", "No state is clearly lower than this one, of those found from seven collinear starts. The list's distances and energies, per Ag, are from rougher runs with fewer k-points, on the structure relaxed from parallel spins. With the two compared states relaxed and with the full k-points, the best other state lies 18.3 meV per Ag higher. Most of the moment lies outside the spheres of the atoms that count as magnetic, so these energies aren't couplings between those atoms' spins. One rougher run, whose opposed spins are slight within the atomic spheres, ended 1.4 meV per Ag above parallel spins, and isn't counted among the other states. So parallel spins may lead by less or not at all."]}}